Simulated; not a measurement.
{"formula": "Sn2TeS", "space_group": "R-3m", "property": "Mössbauer parameters", "of": {"nucleus": "119Sn"}, "method": {"name": "r²SCAN+rVV10", "program": "dft", "known_error": "These runs use's own PAW data, which differ from the ground state's."}, "notes": ["The parameters are for atoms at rest. Velocities are for the γ ray of 23.87 keV. The splitting has the sign of eQVzz, for the excited level's tabulated quadrupole moment Q of −132 mb (Stone, IAEA, INDC(NDS)-0833, 2021).", "The isomer shift is against CaSnO₃ or SnO₂, from the density at the nucleus by a straight line that is fitted to the measured shifts of 27 sites. How well it ranks similar crystals hasn't been tested.", "Spin–orbit coupling is left out, which can move the gradients at and beside Sn and Te. In our tests it moved some heavy elements' by next to nothing, and Bi's in Bi₂Se₃ by over half.", "The remaining notes are on the crystal's structure and ground state.", "The ground state's two gaps alone don't show whether spin–orbit coupling has inverted the bands."], "caution": "The crystal's structure or ground state is in some doubt; see the notes after the results.", "structure": {"cell": {"a": 4.293, "c": 20.827}, "sites": [["Sn", "6c", 0, 0, 0.2411], ["Te", "3a", 0, 0, 0], ["S", "3b", 0, 0, 0.5]], "relaxed_in": "r²SCAN+rVV10", "starting_structure": "a calculated one from the Alexandria database"}, "values": {"sites": {"Sn": {"isomer_shift_mm_per_s": 3.64, "quadrupole_splitting_mm_per_s": 0.03, "Vzz_1e21_V_per_m2": -0.4, "asymmetry": 0, "Vzz_axis": "along c"}}}, "ground_state": {"method": "r²SCAN+rVV10", "program": "dft", "energy_above_hull_meV_per_atom": 70, "magnetic_order": "none"}, "notes_on_the_results": {"notes": ["By Löwdin's projections in the DFT code, Sn's valence shell holds 1.88 s and 1.81 p electrons, of which the p orbital along the axis of Vzz holds 0.61 electrons, and the two across it 0.60 each on average. These counts move charge from anions to cations, so they compare only between sites with like neighbours, and to about 0.03 electron. In our tests an imbalance of under 0.2 electron followed the gradient poorly. In a few test crystals an s electron was worth about +3.6 mm/s of shift, and a p electron −0.4.", "The remaining notes are on the crystal's structure and ground state.", "The ground state's bands, in r²SCAN+rVV10, touch or overlap only slightly, and that functional can close a real gap."]}, "run_times": {"this_property": ["r²SCAN+rVV10 single point with electric field gradients (4 atoms, 8,788 k-points): 97 s on 4 vCPUs (Intel Xeon).", "r²SCAN+rVV10 single point with electric field gradients on a coarser k-mesh as a check (4 atoms, 4,000 k-points): 54 s on 4 vCPUs (Intel Xeon).", "r²SCAN+rVV10 single point (4 atoms, 392 k-points): 9 s on 4 vCPUs (AMD EPYC).", "Together these used 11 vCPU-minutes."]}}